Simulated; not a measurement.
{"formula": "Cs3Rb3Te2Se4", "space_group": "P-62m", "property": "orbital make-up of the electronic states", "method": {"name": "r²SCAN+rVV10, with Löwdin's projections of the states", "program": "our DFT code", "known_error": "In our tests on 61 crystals, our DFT code and VASP agreed within 0.05 eV on a centre and 1 point on a share nine times in ten, but another choice of orbitals often changes a share by 10 to 60% of itself, and typically moves a centre by 0.1 eV, or by 0.3 for an early metal's d and 0.7 for a metal's p."}, "notes": ["Our DFT code projects the states on free atoms' orbitals, made orthogonal by Löwdin's method, and our own script averages over energy, so counts and shares are approximate.", "A shell's centre is the mean energy of the middle 80% of its filled states, over all its element's atoms, and its marks are the means around their 10% and 90% points. Its count includes its share of the bonds, so a formally empty shell has one too.", "Energies are from the valence-band top, and states are counted down to −17 eV. A shell may have gaps between its marks, so its centre is a mean and needn't be a level. Weight in a distant band can pull a mark far out, and the centre too.", "The shares of the highest filled and the lowest empty state are means over any states that are degenerate with them. Those within 0.3 eV can differ, since a flatter band nearby can outweigh that state.", "The rest of the states lies in shells that aren't named, such as most elements' outer s, or in no orbital, as between the atoms. Most metals' empty p shells aren't projected on, so their neighbours' counts and shares take in part of that weight.", "The empty d shell of Cs isn't projected on, so the other atoms' shares take in part of that weight.", "These states are calculated without spin–orbit coupling, which would split Cs 5p, Rb 4p, Se 4p and Te 5p.", "The remaining notes are on the crystal's structure and ground state.", "Without spin–orbit coupling, a narrow gap in r²SCAN+rVV10 of a compound of Sb, Te, Hg or Tl can be too wide as well as too narrow.", "With spin–orbit coupling a gap in r²SCAN+rVV10 is usually too narrow, so it needn't be nearer the real one than the gap without."], "structure": {"cell": {"a": 9.648, "c": 6.528}, "sites": [["Cs", "3f", 0.3693, 0, 0], ["Rb", "3g", 0.6694, 0, 0.5], ["Te", "2e", 0, 0, 0.2138], ["Se", "4h", "1/3", "2/3", 0.3153]], "relaxed_in": "r²SCAN+rVV10", "starting_structure": "a calculated one from the Open Quantum Materials Database"}, "values": {"filled_shells": {"Cs 5p": {"electrons_per_atom": 6.0, "centre_eV": -8.5, "lower_mark_eV": -8.6, "upper_mark_eV": -8.4}, "Rb 4p": {"electrons_per_atom": 6.0, "centre_eV": -10.94, "lower_mark_eV": -11.2, "upper_mark_eV": -10.7}, "Te 5s": {"electrons_per_atom": 1.8, "centre_eV": -10.05, "lower_mark_eV": -11.5, "upper_mark_eV": -8.3}, "Te 5p": {"electrons_per_atom": 4.8, "centre_eV": -1.37, "lower_mark_eV": -3.6, "upper_mark_eV": -0.1}, "Se 4p": {"electrons_per_atom": 4.8, "centre_eV": -1.68, "lower_mark_eV": -4.1, "upper_mark_eV": -0.2}}, "shares_within_0.3_eV_of_the_valence_band_top_percent": {"Se 4p": 63, "Te 5p": 32, "the rest": 5}, "shares_within_0.3_eV_of_the_conduction_band_bottom_percent": {"Te 5p": 81, "Te 5s": 10, "Se 4p": 1, "the rest": 8}, "shares_of_the_highest_filled_state_percent": {"Te 5p": 85, "Se 4p": 12, "the rest": 3}, "shares_of_the_lowest_empty_state_percent": {"Te 5p": 80, "Te 5s": 11, "the rest": 9}}, "ground_state": {"method": "r²SCAN+rVV10", "program": "our DFT code", "energy_above_hull_meV_per_atom": 32, "magnetic_order": "none"}, "notes_on_the_results": {"notes": ["The highest energy at which Cs 5p holds most of the states is −8.25 eV, and the next band begins 4.50 eV above that. The highest energy at which Rb 4p holds most of the states is −10.75 eV, with no empty range between that and the next filled states."]}, "run_times": {"this_property": ["Our DFT code, r²SCAN+rVV10 single point with density of states (12 atoms, 80 k-points, 441-point k-mesh for the density of states): 62 s on 16 vCPUs (Intel Xeon)."]}}